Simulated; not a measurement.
{"formula": "K4Pb9", "space_group": "P2_1/m", "property": "spin–orbit splittings at the band edges", "method": {"name": "r²SCAN with spin–orbit coupling", "program": "dft", "known_error": "In our tests on 11 semiconductors with no atom heavier than tellurium, r²SCAN's split-off energies were typically 5% under the measured ones (in Carrier and Wei, arXiv:cond-mat/0403409), while its gaps are usually too narrow, and its spin splittings have had only one test against measurement (Sakano et al., arXiv:1205.3005)."}, "notes": ["The bands, and so the gap, were made self-consistent with spin–orbit coupling, with no atom moved.", "The crystal has an inversion, which with time reversal keeps every level twofold, so no band's spins are split.", "Coordinates of k are in the reciprocal axes of the conventional cell.", "The remaining notes are on the crystal's structure and ground state.", "Without spin–orbit coupling, the gap in r²SCAN of a compound of Pb, Bi or Po can be far wider than the real one, as it is in PbTe and Bi₂Te₃."], "caution": "The crystal's structure or ground state is in some doubt; see the notes after the results.", "structure": {"cell": {"a": 9.656, "b": 13.516, "c": 16.13, "beta": 102.88}, "sites": [["K", "2e", 0.1299, 0.25, 0.205], ["K", "2e", 0.2651, 0.25, 0.5672], ["K", "4f", 0.0516, -0.0023, 0.365], ["K", "4f", 0.3197, 0.5986, 0.9058], ["K", "4f", 0.3763, 0.5705, 0.2144], ["Pb", "2e", 0.4531, 0.25, 0.9262], ["Pb", "2e", 0.5169, 0.25, 0.2459], ["Pb", "2e", 0.8429, 0.25, 0.3136], ["Pb", "2e", 0.8704, 0.25, 0.5093], ["Pb", "2e", 0.944, 0.25, 0.7569], ["Pb", "2e", 0.9502, 0.25, 0.975], ["Pb", "4f", 0.0082, 0.0615, 0.8785], ["Pb", "4f", 0.2426, 0.1349, 0.7833], ["Pb", "4f", 0.258, 0.1338, 0.0259], ["Pb", "4f", 0.3034, 0.5668, 0.6212], ["Pb", "4f", 0.3873, 0.1312, 0.3788], ["Pb", "4f", 0.3878, 0.633, 0.4498]], "relaxed_in": "r²SCAN", "starting_structure": "a measured one from the Crystallography Open Database"}, "values": {"r²SCAN_gap_without_the_coupling_eV": 0.47, "r²SCAN_gap_with_the_coupling_eV": 0.52, "valence_top_at": "zone-boundary point k = (0.5, 0, −0.5)", "conduction_bottom_at": "near k = (0.5, 0, −0.29)", "valence_spin_splitting_meV": 0, "valence_spin_splitting_coefficient_α_eV_Å": 0, "conduction_spin_splitting_meV": 0, "conduction_spin_splitting_coefficient_α_eV_Å": 0}, "ground_state": {"method": "r²SCAN", "program": "dft", "energy_above_hull_meV_per_atom": 0, "magnetic_order": "none"}, "notes_on_the_results": {"notes": ["Without the coupling, neither edge is a threefold level that lies clear of the other bands, so no split-off energy is given.", "The remaining notes are on the crystal's structure and ground state.", "The ground state's band edges weren't searched for again with spin–orbit coupling, so its gap with that may be too wide."]}, "run_times": {"this_property": ["r²SCAN+SOC single point with band energies (52 atoms, 12 k-points, with a search for the band edges over many further k-points): 2.5 min on 16 vCPUs (AMD EPYC)."]}}